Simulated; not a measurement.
{"step": "CH3C(CH3)OH* → CH3C(CH3)O* + H*", "face": "Mo(110)", "about": "Part of a network of reactions for the thermal atomic layer deposition of Mo on itself. The slab was cut from the crystal at rev-vdW-DF2's lattice (a = 3.149 Å), and is 6.7 Å thick, with its lowest 50% of atoms held. In rev-vdW-DF2's tests of this slab with Cl, CO and an adatom, a finer k-mesh than the energies' moved an energy of adsorption by up to 0.03 eV (1.5%), a wider cell (where the site was the same) by 0.02 eV (0.8%), and more held layers by 0.02 eV (0.9%), where the percentages are of those energies' mean size. ", "method": "Plane-wave PAW DFT in our DFT code. rev-vdW-DF2 made the structures and vibrations, from starts that learned potentials proposed, and r²SCAN+rVV10, optB88-vdW and RPBE are single points on those structures. optB88-vdW is close kin to rev-vdW-DF2, so their agreement shows little, and RPBE has no dispersion, so it binds large fragments too weakly. A star marks what is adsorbed. Each fragment is alone in its cell on a clean face, where a film that grows is crowded and rough. Energies are electronic, with no zero-point energy unless they say so. The slab is Mo64, with its lowest 32 atoms held, in a cell of 1.12 nm² by 25 Å, with a dipole correction. Its k-mesh is 2×2 shifted for structures and 3×3 for energies, which are extrapolated from a Gaussian smearing of 0.2 eV. Each energy had a search for lower electronic states. rev-vdW-DF2's also tested for a magnet, and the other methods have spin only where it found one. Wavenumbers are with the slab held still, so by the reduced mass the stretch of a bond to one of its atoms is too low, by up to about half where that atom is much the lighter. Reactants and products are each at their lowest found, and apart, from runs that aren't among those timed here. Atoms count as bonded within 1.22 times the sum of their covalent radii plus 0.1 Å, and hollows of different stacking aren't told apart.", "search": "The learned potential PET-MAD began 18 scans and 40 guesses with the bonds half made, and refined the lowest, which it also tried at 24 other places. Another learned potential climbed from 32 copies of the lowest tops. DFT tried 4 of the lowest paths, and a lower one may exist. Moves between sites and conformers are taken to be faster than the step. One calculator jumped between all these structures, which is the likely cause of any warning on its trajectory's energy.", "known_errors": ["Against 15 barriers of small molecules on Ru, Rh, Ir and NiAl, derived from measurements (three are those of functionals that match molecular beams, one of them RPBE), the mean absolute error was 0.41 eV (46% of the mean size) in rev-vdW-DF2, 0.50 (55%) in r²SCAN+rVV10, 0.35 (39%) in optB88-vdW and 0.16 (18%) in RPBE. On average rev-vdW-DF2 put the 7 from the gas 0.56 eV (77%) too low, the 5 splittings on the surface 0.29 eV (31%) too low and the 3 recombinations 0.28 eV (22%) too high. In rev-vdW-DF2, 29 differences between them of over 0.2 eV (0.87 on average) were 58% off, and 86% had the right sign. So rev-vdW-DF2 missed our pass mark (0.2 eV and 25%, with differences under 50% off and 85% right in sign). RPBE met it. Trends between faces are barely tested. No measured case had a halogen, a precursor or a large ligand, or was on Mo or a silicide.", "A random 162 steps were searched again on PET-MAD alone, about three times as hard and from another seed. In rev-vdW-DF2 its top was over 0.1 eV lower (about 14% of a typical barrier) in 24, and that much higher in 11. Only 10 of the lower ones were converged saddles that lead to the products, and those were at most 0.5 eV lower.", "As a test of the program alone, VASP made r²SCAN+rVV10 single points on the same structures for 1099 steps of smaller fragments without spin. Its barriers differed from our DFT code's by a mean 0.004 eV (0.6% of their mean size), and by at most 0.03."], "outcome": "The top is a saddle that was converged on DFT's forces, with a negative curvature along its mode. DFT relaxations from its two sides gave the structures before and after it. Those could stop at 0.05 eV/Å, so either may be a shelf and no true minimum.", "top_above_the_reactants_eV": {"rev-vdW-DF2": 0.55, "r²SCAN+rVV10": 0.59, "optB88-vdW": 0.69, "RPBE": 0.63, "range": "0.14 eV, 23% of their mean size (0.14 eV without RPBE)"}, "reaction_energy_eV": {"rev-vdW-DF2": -1.36, "r²SCAN+rVV10": -1.46, "optB88-vdW": -1.36, "RPBE": -1.31, "range": "0.15 eV, 11% of their mean size (0.10 eV without RPBE)", "signs": "agree"}, "rates": {"about": "By transition-state theory, at kT/h over the highest in free energy of the top and the two sides, with no tunnelling, diffusion or count of equivalent paths. Where two fragments meet, a constant is per site, and is to be multiplied by both coverages. The adsorbate's atoms vibrate harmonically on a rigid slab, with imaginary modes and those under 50 cm⁻¹ raised to that, which understates the entropy of what is loosely bound.", "°C": [200, 300, 400], "forward": {"rev-vdW-DF2_zero_point_change_to_the_top_eV": -0.21, "rev-vdW-DF2_prefactor_over_the_top_at_300_°C_per_s": "5.3e+12", "log10_rate_constant_per_s": {"rev-vdW-DF2": [9.0, 9.7, 10.2], "r²SCAN+rVV10": [8.7, 9.4, 10.0], "optB88-vdW": [7.5, 8.5, 9.2], "RPBE": [8.2, 9.0, 9.6], "range": [1.5, 1.2, 1.0], "range_without_RPBE": [1.5, 1.2, 1.0]}}, "backward": {"rev-vdW-DF2_zero_point_change_to_the_top_eV": -0.08, "rev-vdW-DF2_prefactor_over_the_top_at_300_°C_per_s": "6.4e+12", "log10_rate_constant_per_s": {"rev-vdW-DF2": [-6.8, -3.3, -0.9], "r²SCAN+rVV10": [-8.2, -4.5, -1.9], "optB88-vdW": [-8.3, -4.5, -1.9], "RPBE": [-7.1, -3.6, -1.1], "range": [1.5, 1.2, 1.0], "range_without_RPBE": [1.5, 1.2, 1.0]}}}, "in_rev-vdW-DF2": {"apart": {"CH3C(CH3)OH*": "C to 1 Mo; O to 2 Mo", "CH3C(CH3)O*": "C to 1 Mo; O to 3 Mo", "H*": "H to 3 Mo"}, "along_the_path": {"before": {"eV_against_the_top_on_the_structures_mesh": -0.44, "parting_O10–H11_Å": 0.98, "bonded": "C to 2 Mo; C to 1 Mo; H to 1 Mo; O to 1 Mo"}, "top": {"eV_against_the_top_on_the_structures_mesh": 0.0, "parting_O10–H11_Å": 1.31, "bonded": "C to 1 Mo (×2); H to 1 Mo (×2); C to 2 Mo; O to 1 Mo; H to 2 Mo"}, "after": {"eV_against_the_top_on_the_structures_mesh": -1.56, "parting_O10–H11_Å": 3.25, "bonded": "C to 1 Mo (×2); H to 1 Mo (×2); C to 3 Mo; O to 1 Mo; H to 3 Mo"}}, "at_the_top": {"bonds_to_the_slab_Å": {"C1–Mo(s)": [2.64], "H2–Mo(s)": [2.13], "C5–Mo(s)": [2.35, 2.64], "C6–Mo(s)": [2.52], "H9–Mo(s)": [2.01], "O10–Mo(s)": [2.19], "H11–Mo(s)": [1.97, 2.14]}, "own_bonds_Å": {"C1–C5": 1.52, "C5–C6": 1.51, "C6–H9": 1.17, "C5–O10": 1.42}, "bader_charge_e": -0.74, "bader_charges_e": {"C1": -0.05, "C5": 0.19, "C6": -0.06, "O10": -0.98}, "work_function_eV": {"clean": 4.84, "with_it": 4.24}, "d_band_centre_of_the_bonded_atoms_when_clean_eV": -0.21, "largest_move_of_a_slab_atom_Å": 0.11, "wavenumbers_cm-1": "1316i 84 102 162 211 232 274 287 317 406 444 531 724 780 884 919 974 1058 1093 1140 1246 1272 1323 1359 1381 1491 1528 2158 2535 2921 2965 3030 3036", "structure_Å": "C1 0.00 0.00 2.70; H2 -0.47 0.85 2.11; H3 1.04 0.26 2.91; H4 -0.60 0.02 3.63; C5 -0.13 -1.38 2.06; C6 0.85 -2.38 2.62; H7 1.60 -1.92 3.27; H8 0.32 -3.20 3.14; H9 1.52 -2.96 1.85; O10 -1.47 -1.85 2.20; H11 -2.16 -0.95 1.54; Mo(s) -0.02 0.36 0.09; Mo(s) 0.88 -2.19 0.11; Mo(s) -1.88 -2.24 0.08; Mo(s) -2.81 0.37 -0.02"}}, "run_times": ["a search for a fragment's poses with the learned potential PET-MAD (75 atoms): 401 s on 16 vCPUs (AMD EPYC).", "a search for a step's saddles with the learned potential PET-MAD (75 atoms): 782 s on 16 vCPUs (AMD EPYC).", "rev-vdW-DF2 search for a saddle and its ends in our DFT code, with the learned potential PET-MAD choosing the steps, 2 runs (75 atoms): 604 to 1,029 s each on 16 vCPUs (AMD EPYC).", "rev-vdW-DF2 relaxation of a slab in our DFT code (64 atoms): 29 s on 16 vCPUs (AMD EPYC).", "rev-vdW-DF2 single point on a slab in our DFT code, with a search for lower electronic states, 3 runs (64 to 75 atoms): 20 to 343 s each on 16 vCPUs (AMD EPYC).", "r²SCAN+rVV10 single point on a slab in our DFT code, with a search for lower electronic states, 2 runs (64 to 75 atoms): 166 to 194 s each on 16 vCPUs (AMD EPYC).", "optB88-vdW single point on a slab in our DFT code, with a search for lower electronic states, 2 runs (64 to 75 atoms): 41 to 72 s each on 16 vCPUs (AMD EPYC).", "RPBE single point on a slab in our DFT code, with a search for lower electronic states, 2 runs (64 to 75 atoms): 45 to 55 s each on 16 vCPUs (AMD EPYC).", "searches for saddles and their ends with a learned potential, and not DFT (75 atoms): 21 s on one shared H100.", "rev-vdW-DF2 force constants of an adsorbate by finite differences in our DFT code, 2 runs (75 atoms): 501 to 850 s each on 16 vCPUs (AMD EPYC)."]}